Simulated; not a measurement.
{"formula": "Mg2Pt5Si", "space_group": "Pbam", "property": "optical response and colour of a metal", "method": {"name": "r²SCAN", "program": "dft", "known_error": "In our tests on 21 metals, its reflectance near 633 nm missed the measured one by 4 percentage points in the median, but by 19 to 28 in copper, TiN and AuAl₂, and in an earlier test by 38 in VN."}, "notes": ["The spectrum is that of independent particles, without local fields or spin–orbit coupling. The free electrons' damping isn't calculated, but taken as 0.1 eV. The transitions between bands are smeared by 0.1 eV, and their lifetimes, which would smooth peaks and dips, are left out.", "A reflectance is a flat surface's at normal incidence, and the colour is that of its mirror reflection in daylight. They and ε are means over polarisations. The film is free-standing and has that mean ε, and the sunlight is AM1.5G. The sphere is far smaller than the wavelength, and a value for a range is a mean over photon energy.", "The lowest plasmon is taken as the first energy at which ε₁ rises through zero with an ε₂ under 2, or under 5 if that zero is sharp. The strongest peak of energy loss can lie far higher. Over 8 eV ε₁ often grazes zero, so the plasmon can be many eV wide, and another zero could have counted. Its energy hasn't been tested against measurement."], "values": {"unscreened_plasma_energy_of_free_electrons_eV": 2.98, "least_unscreened_plasma_energy_over_polarisations_eV": 2.65, "polarisation_of_plasmon_and_onset": "along b", "lowest_plasmon_eV": 19.56, "interband_onset_eV": null, "reflectance_percent": {"450 nm": 59, "550 nm": 63, "633 nm": 67, "650 nm": 67}, "permittivity_at_633_nm": {"ε1": -11, "ε2": 32}, "interband_ε2": {"0.5 eV": 27, "0.75 eV": 40, "1 eV": 45, "1.25 eV": 50, "1.5 eV": 49, "2 eV": 30, "3 eV": 13, "5 eV": 6.7}, "plasmonic_quality_−ε1/ε2_at_633_nm": 0.33, "colour_CIELAB": {"L*": 84, "a*": 0, "b*": 4, "C*": 4}, "sunlight_absorbed_by_an_opaque_piece_percent": 37, "daylight_through_a_10_nm_film_percent": 17, "width_of_hyperbolic_range_eV": 0.0, "absorption_of_a_small_sphere_in_water_um2_per_um3": {"400 to 700 nm": 14, "700 to 1350 nm": 2.6}, "mean_interband_ε2_from_800_to_2500_nm": 44}, "structure": {"cell": {"a": 5.483, "b": 10.651, "c": 4.026}, "sites": [["Mg", "4g", 0.1746, 0.1427, 0], ["Pt", "2b", 0, 0, 0.5], ["Pt", "4g", 0.1873, 0.3985, 0], ["Pt", "4h", 0.0638, 0.736, 0.5], ["Si", "2d", 0, 0.5, 0.5]], "relaxed_in": "r²SCAN", "starting_structure": "a calculated one from the Alexandria database"}, "ground_state": {"method": "r²SCAN", "program": "dft", "energy_above_hull_meV_per_atom": 0, "magnetic_order": "none"}, "notes_on_the_results": {"notes": ["The free electrons' plasma energy is 2.98 eV (2.9 along a, 3.3 along b and 2.7 along c). The plasmon is given for light polarised along b, where the crystal conducts best. That polarisation's ε₁ first rises through zero at 0.38 eV, but with an ε₂ of 37 that is too damped to count as a plasmon. The lowest zero that is sharp, or has little loss, is the plasmon at 19.56 eV.", "Up to 8 eV, the mean ε₂ of the transitions between bands has a local peak of 51 at 1.2 eV. For light polarised along b, the ε₂ of the transitions between bands is already over 1 at 0.3 eV, the lowest energy that is looked at, so no onset is given. A clear window, in which it stays under 1 just above the plasmon, is looked for only where the plasmon lies under 5 eV.", "At 633 nm, depending on the polarisation, it reflects 65% along a, 71% along b and 65% along c, a contrast of 6 points.", "The absorption of a small sphere of it in water has no strong, clear peak between 0.5 and 5 eV, but rises to 66 μm² per μm³ by 5 eV. The sphere's plasmon needs ε₁ near −3.5 and a small ε₂.", "From 6.21 eV to 7.24 eV, ε₁ is negative for one polarisation and positive for another, and that is the widest of several such stretches. But to count as hyperbolic it has to be larger in size than ε₂ in both, and no such range is 0.05 eV wide. Within that stretch it comes nearest at 6.96 eV, where ε is 0.02 + 5.4i along a, 0.22 + 5.3i along b and −0.30 + 5.4i along c."]}, "run_times": {"this_property": ["r²SCAN single point with independent-particle optics (16 atoms, 240 k-points, 120-point k-mesh for the optics, 238 bands, k·p interpolation between the k-points): 4.8 min on 4 vCPUs (Intel Xeon)."]}}